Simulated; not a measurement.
{"formula": "NaCuCrTe3", "space_group": "P2_1/m", "property": "magnetic ground state among collinear orders", "method": {"name": "r²SCAN+rVV10", "program": "dft", "known_error": "On metals of V to Ni other than oxides and halides in our tests, it told rightly whether a magnet has a net moment or is an antiferromagnet in 82 of 96, made strong magnets' net moments 14% too large on average, and gave moments to 13 of 22 that have no magnetic order. Its competing phases and elements may have used any of our builds. Put on one zero, their energies agreed within 0.13 meV per atom in nine of ten, but about one magnetic run in fifty ended in another state."}, "notes": ["The moments are spins alone, and a site's is that within a sphere whose radius is about 0.4 of its atom's shortest bond.", "A label such as Te1 counts that element's sites, in the structure's order.", "The values with spin–orbit coupling rest on a further run, with no atom moved and the spins started along c. All the others leave it out.", "The polarisation is averaged over about 0.1 eV.", "Moments that are too large can reverse the polarisation's sign, as they do in iron.", "In our tests, without rVV10, r²SCAN made most magnetic metals' net moments too large, a few by over half. A weak moment can be several times too large, and even a large one may not be real."], "caution": "Some of these results are doubtful; see the notes after them.", "structure": {"cell": {"a": 8.466, "b": 3.922, "c": 9.576, "beta": 108.86}, "sites": [["Na", "2e", 0.2072, 0.25, 0.256], ["Cu", "2e", 0.0731, 0.25, 0.588], ["Cr", "2e", 0.6753, 0.25, 0.1572], ["Te", "2e", 0.1104, 0.25, 0.8663], ["Te", "2e", 0.5546, 0.25, 0.8545], ["Te", "2e", 0.7496, 0.25, 0.4591]], "relaxed_in": "r²SCAN+rVV10", "starting_structure": "a calculated one from the Alexandria database"}, "values": {"magnetic_order": "ferromagnetic", "kind_of_order_is_decided_in_this_method": false, "net_moment_μB_per_formula_unit": 2.71, "magnetisation_T": 0.21, "site_moments_μB": {"Cu": -0.03, "Cr": 3.07, "Te1": -0.1, "Te2": -0.16, "Te3": -0.06}, "spin_polarisation_at_fermi_level_percent": 36, "with_spin_orbit": {"sizes_of_spin_moments_μB": {"Cr": 3.08, "Te": {"from": 0.06, "to": 0.16}}, "net_spin_moment_μB_per_formula_unit": 2.72}, "without_it_on_the_same_k_points": {"sizes_of_spin_moments_μB": {"Cr": 3.08, "Te": {"from": 0.06, "to": 0.16}}, "net_spin_moment_μB_per_formula_unit": 2.69}, "list_of_orders": [{"order": "parallel spins", "energy_meV_per_magnetic_atom": 0}, {"order": "spins opposed in none of the Cr–Cr pairs at 3.92 Å, none at 3.99 Å and half at 7.34 Å", "energy_meV_per_magnetic_atom": 3.7}, {"order": "spins opposed in none of the Cr–Cr pairs at 3.92 Å, none at 3.99 Å and all at 7.34 Å", "energy_meV_per_magnetic_atom": 15.0}, {"order": "spins opposed in half of the Cr–Cr pairs at 3.92 Å, 1/4 at 3.99 Å and 1/4 at 7.34 Å", "energy_meV_per_magnetic_atom": 31}, {"order": "spins opposed in all of the Cr–Cr pairs at 3.92 Å, half at 3.99 Å and half at 7.34 Å", "energy_meV_per_magnetic_atom": 61}]}, "ground_state": {"method": "r²SCAN+rVV10", "program": "dft", "energy_above_hull_meV_per_atom": 24}, "notes_on_the_results": {"notes": ["By their coarse meshes of k-points, the list's energies can be several meV off.", "The magnetic order is undecided, since the lowest states are too close to rank with confidence. One of them has opposed spins and no net moment, and the values are for another.", "This is the lowest state found from ten collinear starts. The list's distances and energies, per Cr, are from rougher runs with fewer k-points, on the structure relaxed from parallel spins. With the full k-points, and relaxed only where that promised a gain, the best other state lies 2.6 meV per Cr higher. The list leaves out further states, from +12.1 up."]}}